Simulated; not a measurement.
{"formula": "LaPdGa3Ge", "space_group": "I4mm", "property": "plasma frequency and Fermi velocity", "method": {"name": "r²SCAN", "program": "The DFT code and BoltzTraP2 26.3.1", "known_error": "In our tests on 28 metals, its plasma frequencies missed the measured ones by 13% in the median and were mostly too high, most of all in the magnets Fe and FeSn, at 1.7 and 2.6 times the measured."}, "notes": ["BoltzTraP2 interpolated the bands from 572 irreducible k-points. The sums over the Fermi surface are at 300 K, without spin–orbit coupling. The plasma frequency is Drude's, unscreened. All electrons are taken to have one mean free path λ, which isn't calculated. Correlations that make electrons heavier are left out."], "structure": {"cell": {"a": 4.355, "c": 25.547}, "sites": [["La", "2a", 0, 0, 0], ["La", "2a", 0, 0, 0.2919], ["Pd", "2a", 0, 0, 0.145], ["Pd", "2a", 0, 0, 0.8544], ["Ga", "4b", 0, 0.5, 0.0893], ["Ga", "4b", 0, 0.5, 0.1954], ["Ga", "4b", 0, 0.5, 0.401], ["Ge", "2a", 0, 0, 0.4702], ["Ge", "2a", 0, 0, 0.7591]], "relaxed_in": "r²SCAN", "starting_structure": "a calculated one, made by putting other elements into a structure from the Materials Project or the Crystallography Open Database and relaxing it with the learned potential PET-OMat"}, "values": {"plasma_frequency_eV": 4.02, "rms_fermi_velocity_1e5_m_per_s": 5.85, "resistivity_times_mean_free_path_1e-16_ohm_m2": 19.1, "lowest_plasma_frequency_eV": 2.55, "highest_plasma_frequency_eV": 4.58, "resistivity_times_mean_free_path_along_best_axis_1e-16_ohm_m2": 14.9, "resistivity_times_mean_free_path_along_worst_axis_1e-16_ohm_m2": 44.2}, "ground_state": {"method": "r²SCAN", "program": "dft", "energy_above_hull_meV_per_atom": 51, "magnetic_order": "none"}, "notes_on_the_results": {"notes": ["The plasma frequency is 4.58 eV in the ab plane and 2.55 along c, with a root mean square of 4.02. On their own k-mesh, these sums have 0.36 states per eV and atom at the Fermi level.", "The resistivity times λ is 14.9 × 10⁻¹⁶ Ω m² in the ab plane and 44.2 along c, with a harmonic mean of 19.1."]}, "run_times": {"this_property": ["r²SCAN single point with band energies (12 atoms, 243 k-points, bands at 45 k-points): 38 s on 4 vCPUs (AMD EPYC).", "r²SCAN single point with band energies, 6 runs (12 atoms, 243 k-points): from 19 s (bands at 108 k-points) to 52 s (bands at 320 k-points) on 16 vCPUs (AMD EPYC), summing to 3.9 min.", "BoltzTraP2, band interpolation and Boltzmann transport, 4 runs (12 atoms, 5 bands): from 4 s (108 irreducible k-points) to 6 s (572 irreducible k-points) on 4 vCPUs (Intel Xeon), summing to 19 s.", "Together these used 67 vCPU-minutes."]}}